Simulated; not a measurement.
{"material": "amorphous Zr₀.₆Al₀.₄O₁.₈ on Ge", "family": "amorphous insulators on silicon, germanium and other cubic channels", "design": {"channel": "Ge", "host": "Zr", "guest": "Al", "share": 0.4, "nitrogen": 0}, "what": "one periodic stack of amorphous Zr₀.₆Al₀.₄O₁.₈ and Ge(001), with two interfaces", "formula": "Al18Zr27Ge88O97", "method": "A stack is periodic, with two abrupt interfaces on Ge(001), and has no native oxide, interlayer, hydrogen or fixed charge. The insulator has just enough extra anions to take the electrons of the faces' cut bonds. The insulator was melted and quenched between the faces by the learned potential PET-MAD, with every mass set to 25 u, under restraints that keep the channel whole, its back bonds free of anions, the anions apart and the film unpolarised. Then r²SCAN relaxed it for up to about eight steps at one k-point, with the channel's inner planes held, and lined up the two sides by the potentials at their atoms. The insulator's edges are medians over 6 cells of the glass alone, which PET-MAD quenched and r²SCAN relaxed. They are from PBE0 with 1/ε∞ of exact exchange, in one snapshot of PET-MAD's zero-point and 300 K vibrations. The channel's edges are HSE06's at r²SCAN's lattice, with the valence edge raised as spin–orbit coupling raises r²SCAN's. The code is our DFT code, but for the channel's lattice and spin–orbit shift and the glass's ε∞, which are VASP's.", "check_against_measurements": {"summary": "This method failed its check, against internal photoemission from one group on 12 channels and photoemission from seven groups on silicon. Between channels, a change in the insulator's conduction edge over the channel's valence edge was 0.68 eV off (root mean square), where 0.5 was allowed and predicting no change gives 0.70. A change of insulator was 0.69 eV off for electrons, against 0.64, and 0.87 for holes, against 0.92. Without silica, both were about twice as far off as predicting no change. Against internal photoemission, the conduction edges of insulators other than silica lay 0.5 eV too low on silicon, on average, and 0.5 eV too high on germanium. Barriers for holes were 0.7 eV too high on average, and Al₂O₃'s and HfO₂'s on silicon 0.9 to 2.3 eV too high. Nine of the alloy channels weren't compared, SiGe among them. The channel's gap, which the barrier for electrons subtracts, is unchecked, as are the density, the permittivity and the bonds.", "properties": {}}, "caveats": ["The potential feels no long-range field, and it sets where the ions near the interface end up, and so the interface's dipole. Melting eight pairs again in r²SCAN moved their mean barriers by up to 0.7 eV, and the standard errors leave that out.", "A stack has a gap if r²SCAN gives it over 0.3 eV at its one k-point. The others are averaged in, and the mean is unsound if they are the majority.", "By our own rule, a cell is partly crystallised if its cations' strongest Bragg peak is over half a perfect crystal's. Glassy ones have 0.15 to 0.4 of it, and some lie between.", "The hybrid's gaps of these glasses can miss those of real films by about 2 eV either way. Silica's is 9.9 eV against a measured 8.9 (Afanas'ev and Stesmans, 2000)."], "this_stack": {"electron_barrier_ev": 2.331, "hole_barrier_ev": 3.131, "r2scan_gap_at_one_k_point_ev": 0.42}, "mean_of_all_stacks": {"electron_barrier_ev": 2.466, "hole_barrier_ev": 2.996, "percent_with_a_gap": 80.0}, "partly_crystallised": false, "strongest_bragg_peak_of_the_cations": 0.199, "mean_atom_of_the_channel_faces": {"bonds_to_insulator_anions": 2.062, "bonds_to_insulator_cations": 0.062, "bonds_along_the_face": 0.0, "share_with_under_four_bonds": 0.062}, "largest_force_left_ev_angstrom": 0.051, "quench_ps": 13.8, "structure_from_learned_potential": {"lattice_angstrom": [[11.361, 0.0, 0.0], [0.0, 11.361, 0.0], [0.0, 0.0, 30.529]], "sites_fractional": [["Ge", 0.0338, 0.0352, 0.4703], ["Ge", 0.2477, 0.2431, 0.4616], ["Ge", 0.022, 0.551, 0.4635], ["Ge", 0.26, 0.7371, 0.4681], ["Ge", 0.5195, 0.0259, 0.4788], ["Ge", 0.7396, 0.2355, 0.4636], ["Ge", 0.5221, 0.5066, 0.4598], ["Ge", 0.737, 0.7655, 0.4619], ["Ge", 0.1196, 0.3825, 0.4218], ["Ge", 0.3862, 0.1236, 0.4195], ["Ge", 0.1373, 0.8821, 0.4245], ["Ge", 0.3756, 0.6204, 0.4168], ["Ge", 0.631, 0.3679, 0.4151], ["Ge", 0.8812, 0.1202, 0.4208], ["Ge", 0.6059, 0.8868, 0.419], ["Ge", 0.8735, 0.6447, 0.4172], ["Ge", 0.9986, 0.2532, 0.3741], ["Ge", 0.2554, 0.0026, 0.3739], ["Ge", 0.0084, 0.7615, 0.3735], ["Ge", 0.2475, 0.4973, 0.3727], ["Ge", 0.5002, 0.2499, 0.3711], ["Ge", 0.7498, 0.9979, 0.3741], ["Ge", 0.4981, 0.7503, 0.3721], ["Ge", 0.7558, 0.5038, 0.3729], ["Ge", 0.125, 0.125, 0.3256], ["Ge", 0.375, 0.375, 0.3256], ["Ge", 0.125, 0.625, 0.3256], ["Ge", 0.375, 0.875, 0.3256], ["Ge", 0.625, 0.125, 0.3256], ["Ge", 0.875, 0.375, 0.3256], ["Ge", 0.625, 0.625, 0.3256], ["Ge", 0.875, 0.875, 0.3256], ["Ge", 0.0, 0.0, 0.2791], ["Ge", 0.25, 0.25, 0.2791], ["Ge", 0.0, 0.5, 0.2791], ["Ge", 0.25, 0.75, 0.2791], ["Ge", 0.5, 0.0, 0.2791], ["Ge", 0.75, 0.25, 0.2791], ["Ge", 0.5, 0.5, 0.2791], ["Ge", 0.75, 0.75, 0.2791], ["Ge", 0.125, 0.375, 0.2326], ["Ge", 0.375, 0.125, 0.2326], ["Ge", 0.125, 0.875, 0.2326], ["Ge", 0.375, 0.625, 0.2326], ["Ge", 0.625, 0.375, 0.2326], ["Ge", 0.875, 0.125, 0.2326], ["Ge", 0.625, 0.875, 0.2326], ["Ge", 0.875, 0.625, 0.2326], ["Ge", 0.0, 0.25, 0.1861], ["Ge", 0.25, 0.0, 0.1861], ["Ge", 0.0, 0.75, 0.1861], ["Ge", 0.25, 0.5, 0.1861], ["Ge", 0.5, 0.25, 0.1861], ["Ge", 0.75, 0.0, 0.1861], ["Ge", 0.5, 0.75, 0.1861], ["Ge", 0.75, 0.5, 0.1861], ["Ge", 0.125, 0.125, 0.1395], ["Ge", 0.375, 0.375, 0.1395], ["Ge", 0.125, 0.625, 0.1395], ["Ge", 0.375, 0.875, 0.1395], ["Ge", 0.625, 0.125, 0.1395], ["Ge", 0.875, 0.375, 0.1395], ["Ge", 0.625, 0.625, 0.1395], ["Ge", 0.875, 0.875, 0.1395], ["Ge", 0.9953, 0.0102, 0.093], ["Ge", 0.2549, 0.2421, 0.0907], ["Ge", 0.0024, 0.4992, 0.0902], ["Ge", 0.2492, 0.7516, 0.0912], ["Ge", 0.5014, 0.0012, 0.0878], ["Ge", 0.7529, 0.2464, 0.0893], ["Ge", 0.4991, 0.4975, 0.0927], ["Ge", 0.7499, 0.7543, 0.092], ["Ge", 0.1278, 0.365, 0.0449], ["Ge", 0.3768, 0.1225, 0.0367], ["Ge", 0.1264, 0.8912, 0.0488], ["Ge", 0.3762, 0.6232, 0.0462], ["Ge", 0.6201, 0.3701, 0.0449], ["Ge", 0.872, 0.1184, 0.039], ["Ge", 0.6326, 0.8781, 0.0406], ["Ge", 0.877, 0.6332, 0.0457], ["Ge", 0.0206, 0.2322, 0.9913], ["Ge", 0.2269, 0.0117, 0.9902], ["Ge", 0.9907, 0.7853, 0.0028], ["Ge", 0.2711, 0.4756, 0.0008], ["Ge", 0.4856, 0.2712, 0.9899], ["Ge", 0.7736, 0.9714, 0.9816], ["Ge", 0.5196, 0.7261, 0.9999], ["Ge", 0.7289, 0.5197, 0.0048], ["O", 0.8847, 0.6328, 0.7893], ["Al", 0.4315, 0.7906, 0.5597], ["O", 0.0537, 0.1153, 0.8688], ["O", 0.8234, 0.9021, 0.4733], ["Zr", 0.0452, 0.216, 0.8088], ["O", 0.3655, 0.7615, 0.5083], ["Zr", 0.2231, 0.0919, 0.8828], ["Zr", 0.4648, 0.0041, 0.8014], ["Zr", 0.7409, 0.5264, 0.634], ["O", 0.263, 0.3778, 0.7384], ["O", 0.542, 0.917, 0.8634], ["O", 0.7252, 0.8105, 0.8321], ["O", 0.891, 0.0981, 0.6625], ["O", 0.1511, 0.6306, 0.8004], ["Al", 0.5674, 0.7789, 0.8306], ["O", 0.838, 0.541, 0.6922], ["Al", 0.6382, 0.6058, 0.5327], ["O", 0.6686, 0.0415, 0.7997], ["O", 0.4707, 0.0044, 0.9364], ["Al", 0.0863, 0.9613, 0.5704], ["O", 0.0538, 0.3535, 0.8515], ["O", 0.5183, 0.4771, 0.5178], ["O", 0.6352, 0.4798, 0.7281], ["O", 0.874, 0.8774, 0.7796], ["Zr", 0.5406, 0.0258, 0.6203], ["O", 0.7995, 0.461, 0.9586], ["Zr", 0.6807, 0.5125, 0.8462], ["Zr", 0.4457, 0.3181, 0.8795], ["Zr", 0.9932, 0.617, 0.676], ["O", 0.5688, 0.4387, 0.8844], ["O", 0.9791, 0.3799, 0.7751], ["Zr", 0.8039, 0.4062, 0.7403], ["Al", 0.7924, 0.2163, 0.677], ["O", 0.6829, 0.7456, 0.7339], ["Zr", 0.397, 0.863, 0.9032], ["Al", 0.7765, 0.7482, 0.781], ["O", 0.2442, 0.9629, 0.9336], ["O", 0.2782, 0.2476, 0.9075], ["O", 0.3839, 0.3868, 0.9745], ["O", 0.7428, 0.5106, 0.5617], ["O", 0.182, 0.5026, 0.9539], ["O", 0.5726, 0.9027, 0.6629], ["O", 0.489, 0.9297, 0.5684], ["Al", 0.9733, 0.6329, 0.5633], ["O", 0.1134, 0.9439, 0.782], ["O", 0.6388, 0.6076, 0.472], ["Zr", 0.5479, 0.6177, 0.7389], ["O", 0.9063, 0.8876, 0.9672], ["O", 0.3379, 0.4942, 0.5919], ["O", 0.5075, 0.1505, 0.8539], ["Zr", 0.0904, 0.3407, 0.7079], ["O", 0.9843, 0.9525, 0.6142], ["Al", 0.258, 0.1657, 0.6231], ["Al", 0.8625, 0.4197, 0.5396], ["O", 0.1027, 0.5532, 0.8772], ["O", 0.7279, 0.2086, 0.8678], ["Zr", 0.645, 0.2195, 0.8], ["O", 0.5373, 0.6708, 0.5702], ["O", 0.9448, 0.7767, 0.5533], ["Al", 0.8298, 0.5586, 0.9176], ["O", 0.7196, 0.7488, 0.5213], ["O", 0.9901, 0.0015, 0.5252], ["O", 0.0879, 0.5312, 0.7234], ["Al", 0.8128, 0.9941, 0.8123], ["O", 0.6536, 0.1621, 0.6497], ["O", 0.1284, 0.981, 0.6909], ["O", 0.4028, 0.5929, 0.6938], ["O", 0.99, 0.7861, 0.857], ["O", 0.2355, 0.7591, 0.7266], ["O", 0.1244, 0.1221, 0.9724], ["Zr", 0.036, 0.7952, 0.7879], ["O", 0.142, 0.6373, 0.4827], ["O", 0.2351, 0.2054, 0.8232], ["O", 0.9988, 0.2834, 0.9355], ["O", 0.8881, 0.1366, 0.8093], ["O", 0.6967, 0.8969, 0.9338], ["O", 0.6201, 0.6532, 0.6586], ["Al", 0.1944, 0.7325, 0.5948], ["O", 0.7328, 0.3868, 0.8022], ["O", 0.1188, 0.737, 0.6458], ["O", 0.5351, 0.2423, 0.5772], ["O", 0.6364, 0.1334, 0.4855], ["Al", 0.176, 0.0389, 0.7434], ["O", 0.3122, 0.452, 0.8713], ["O", 0.3214, 0.0655, 0.7581], ["Zr", 0.3107, 0.6148, 0.8441], ["O", 0.1807, 0.8495, 0.5601], ["O", 0.6277, 0.6231, 0.9813], ["O", 0.9378, 0.5448, 0.5145], ["Al", 0.6167, 0.2941, 0.6219], ["O", 0.9145, 0.6814, 0.9282], ["Zr", 0.9961, 0.5142, 0.8216], ["Zr", 0.2562, 0.5905, 0.7378], ["Al", 0.6746, 0.7966, 0.6784], ["Al", 0.1304, 0.8252, 0.693], ["O", 0.1414, 0.2118, 0.6621], ["Zr", 0.8107, 0.8092, 0.894], ["Zr", 0.875, 0.1541, 0.8924], ["O", 0.4977, 0.8424, 0.7837], ["O", 0.4366, 0.763, 0.9541], ["Zr", 0.4528, 0.5954, 0.6274], ["O", 0.3466, 0.7327, 0.6055], ["O", 0.4685, 0.3381, 0.8121], ["O", 0.455, 0.7071, 0.8616], ["O", 0.3308, 0.3189, 0.5013], ["O", 0.5597, 0.4446, 0.6212], ["O", 0.8128, 0.8324, 0.6614], ["O", 0.6219, 0.6349, 0.8029], ["Zr", 0.3471, 0.2502, 0.7741], ["O", 0.11, 0.1822, 0.7476], ["O", 0.124, 0.6016, 0.5742], ["Zr", 0.83, 0.8937, 0.5396], ["O", 0.8615, 0.4908, 0.8665], ["O", 0.7457, 0.9789, 0.5894], ["O", 0.1452, 0.1411, 0.4849], ["O", 0.7308, 0.2469, 0.7328], ["O", 0.7587, 0.3487, 0.6387], ["O", 0.9038, 0.5966, 0.6143], ["O", 0.3876, 0.5927, 0.7828], ["O", 0.0975, 0.4568, 0.6514], ["Zr", 0.0891, 0.711, 0.9064], ["Zr", 0.1451, 0.4243, 0.5921], ["O", 0.2659, 0.2871, 0.5874], ["O", 0.7181, 0.6469, 0.8914], ["Zr", 0.4182, 0.3599, 0.5569], ["O", 0.3258, 0.9818, 0.8494], ["O", 0.5061, 0.1619, 0.7646], ["O", 0.7701, 0.1026, 0.9448], ["O", 0.8085, 0.3147, 0.5049], ["O", 0.0072, 0.7583, 0.72], ["O", 0.9183, 0.3127, 0.6971], ["Al", 0.8412, 0.9633, 0.6353], ["Zr", 0.158, 0.386, 0.9051], ["O", 0.2461, 0.7539, 0.8806], ["Zr", 0.6021, 0.0639, 0.9046], ["O", 0.5329, 0.2331, 0.9358], ["O", 0.1509, 0.0753, 0.6004], ["O", 0.9917, 0.3791, 0.5678], ["Al", 0.0517, 0.0736, 0.6492], ["O", 0.3908, 0.1039, 0.6369], ["O", 0.1106, 0.7461, 0.9691], ["O", 0.8377, 0.9857, 0.8708]]}, "structure_after_r2scan": {"lattice_angstrom": [[11.361, 0.0, 0.0], [0.0, 11.361, 0.0], [0.0, 0.0, 30.529]], "sites_fractional": [["Ge", 0.0346, 0.0317, 0.4722], ["Ge", 0.2503, 0.2339, 0.4623], ["Ge", 0.0233, 0.5494, 0.4652], ["Ge", 0.2611, 0.7333, 0.4703], ["Ge", 0.5206, 0.0284, 0.487], ["Ge", 0.7409, 0.2338, 0.4647], ["Ge", 0.5223, 0.5041, 0.4613], ["Ge", 0.7333, 0.7662, 0.4643], ["Ge", 0.1226, 0.3783, 0.4218], ["Ge", 0.3923, 0.1124, 0.419], ["Ge", 0.1382, 0.8796, 0.4263], ["Ge", 0.3766, 0.6191, 0.4181], ["Ge", 0.6298, 0.3654, 0.4162], ["Ge", 0.8816, 0.1182, 0.422], ["Ge", 0.6005, 0.8909, 0.4196], ["Ge", 0.8713, 0.6426, 0.4179], ["Ge", 0.9982, 0.2508, 0.3746], ["Ge", 0.2536, 0.0009, 0.374], ["Ge", 0.0077, 0.7602, 0.3747], ["Ge", 0.2482, 0.4974, 0.3731], ["Ge", 0.4982, 0.2478, 0.3716], ["Ge", 0.7486, 0.9964, 0.3749], ["Ge", 0.4991, 0.7502, 0.3728], ["Ge", 0.7537, 0.502, 0.3735], ["Ge", 0.125, 0.125, 0.3256], ["Ge", 0.375, 0.375, 0.3256], ["Ge", 0.125, 0.625, 0.3256], ["Ge", 0.375, 0.875, 0.3256], ["Ge", 0.625, 0.125, 0.3256], ["Ge", 0.875, 0.375, 0.3256], ["Ge", 0.625, 0.625, 0.3256], ["Ge", 0.875, 0.875, 0.3256], ["Ge", 0.0, 0.0, 0.2791], ["Ge", 0.25, 0.25, 0.2791], ["Ge", 0.0, 0.5, 0.2791], ["Ge", 0.25, 0.75, 0.2791], ["Ge", 0.5, 0.0, 0.2791], ["Ge", 0.75, 0.25, 0.2791], ["Ge", 0.5, 0.5, 0.2791], ["Ge", 0.75, 0.75, 0.2791], ["Ge", 0.125, 0.375, 0.2326], ["Ge", 0.375, 0.125, 0.2326], ["Ge", 0.125, 0.875, 0.2326], ["Ge", 0.375, 0.625, 0.2326], ["Ge", 0.625, 0.375, 0.2326], ["Ge", 0.875, 0.125, 0.2326], ["Ge", 0.625, 0.875, 0.2326], ["Ge", 0.875, 0.625, 0.2326], ["Ge", 0.0, 0.25, 0.1861], ["Ge", 0.25, 0.0, 0.1861], ["Ge", 0.0, 0.75, 0.1861], ["Ge", 0.25, 0.5, 0.1861], ["Ge", 0.5, 0.25, 0.1861], ["Ge", 0.75, 0.0, 0.1861], ["Ge", 0.5, 0.75, 0.1861], ["Ge", 0.75, 0.5, 0.1861], ["Ge", 0.125, 0.125, 0.1395], ["Ge", 0.375, 0.375, 0.1395], ["Ge", 0.125, 0.625, 0.1395], ["Ge", 0.375, 0.875, 0.1395], ["Ge", 0.625, 0.125, 0.1395], ["Ge", 0.875, 0.375, 0.1395], ["Ge", 0.625, 0.625, 0.1395], ["Ge", 0.875, 0.875, 0.1395], ["Ge", 0.9956, 0.0098, 0.0937], ["Ge", 0.2533, 0.2408, 0.0923], ["Ge", 0.0006, 0.4995, 0.0921], ["Ge", 0.2488, 0.7505, 0.0928], ["Ge", 0.5002, 0.0003, 0.0894], ["Ge", 0.7514, 0.246, 0.091], ["Ge", 0.497, 0.4981, 0.0939], ["Ge", 0.749, 0.7535, 0.0929], ["Ge", 0.122, 0.3619, 0.0483], ["Ge", 0.3714, 0.1177, 0.039], ["Ge", 0.1238, 0.8852, 0.0504], ["Ge", 0.37, 0.6196, 0.0472], ["Ge", 0.6176, 0.3693, 0.0472], ["Ge", 0.8657, 0.1149, 0.041], ["Ge", 0.6252, 0.8731, 0.0425], ["Ge", 0.8747, 0.6297, 0.0468], ["Ge", 0.0143, 0.2274, 0.9969], ["Ge", 0.2211, 0.0068, 0.9933], ["Ge", 0.987, 0.7807, 0.005], ["Ge", 0.2616, 0.4702, 0.0046], ["Ge", 0.4779, 0.2701, 0.9962], ["Ge", 0.7651, 0.9643, 0.9872], ["Ge", 0.5143, 0.7206, 0.0026], ["Ge", 0.7257, 0.517, 0.0073], ["O", 0.8684, 0.6056, 0.7908], ["Al", 0.433, 0.782, 0.5625], ["O", 0.0328, 0.1047, 0.8712], ["O", 0.8208, 0.9, 0.4759], ["Zr", 0.0279, 0.1989, 0.8093], ["O", 0.367, 0.7529, 0.5111], ["Zr", 0.2076, 0.0834, 0.8826], ["Zr", 0.4614, 0.0047, 0.8082], ["Zr", 0.7406, 0.523, 0.6341], ["O", 0.2572, 0.372, 0.7394], ["O", 0.5353, 0.9121, 0.8697], ["O", 0.7211, 0.8093, 0.8353], ["O", 0.8957, 0.0914, 0.6647], ["O", 0.148, 0.6095, 0.8052], ["Al", 0.5622, 0.7771, 0.8344], ["O", 0.8348, 0.5383, 0.6929], ["Al", 0.6376, 0.602, 0.5342], ["O", 0.6582, 0.022, 0.8044], ["O", 0.4625, 0.9914, 0.9447], ["Al", 0.0865, 0.9523, 0.5724], ["O", 0.051, 0.3386, 0.8525], ["O", 0.5183, 0.4725, 0.5193], ["O", 0.6331, 0.4757, 0.732], ["O", 0.8694, 0.8544, 0.7824], ["Zr", 0.5428, 0.0191, 0.6235], ["O", 0.793, 0.4562, 0.9609], ["Zr", 0.6799, 0.5038, 0.8459], ["Zr", 0.4299, 0.3131, 0.8868], ["Zr", 0.9945, 0.6083, 0.6776], ["O", 0.561, 0.4277, 0.8796], ["O", 0.9695, 0.3635, 0.7773], ["Zr", 0.8056, 0.4075, 0.741], ["Al", 0.7984, 0.2128, 0.6764], ["O", 0.6768, 0.7397, 0.7362], ["Zr", 0.3873, 0.8546, 0.9071], ["Al", 0.7652, 0.7283, 0.7847], ["O", 0.2356, 0.9591, 0.9368], ["O", 0.2596, 0.2388, 0.9088], ["O", 0.3736, 0.3802, 0.9784], ["O", 0.7437, 0.5074, 0.5629], ["O", 0.1615, 0.492, 0.9608], ["O", 0.5738, 0.8991, 0.6671], ["O", 0.4905, 0.9196, 0.5735], ["Al", 0.975, 0.6282, 0.5651], ["O", 0.1084, 0.9343, 0.7847], ["O", 0.6367, 0.6076, 0.474], ["Zr", 0.5424, 0.6124, 0.7403], ["O", 0.8992, 0.8838, 0.972], ["O", 0.3394, 0.4856, 0.5935], ["O", 0.4865, 0.1462, 0.8643], ["Zr", 0.0901, 0.3309, 0.7088], ["O", 0.988, 0.9427, 0.6176], ["Al", 0.2603, 0.1578, 0.6244], ["Al", 0.864, 0.4163, 0.5409], ["O", 0.077, 0.5382, 0.8834], ["O", 0.733, 0.1996, 0.8677], ["Zr", 0.6805, 0.1965, 0.7957], ["O", 0.5381, 0.6628, 0.573], ["O", 0.9441, 0.7725, 0.5562], ["Al", 0.8243, 0.5507, 0.919], ["O", 0.7176, 0.7468, 0.5239], ["O", 0.9913, 0.9967, 0.5275], ["O", 0.0803, 0.5201, 0.7266], ["Al", 0.8011, 0.9658, 0.8169], ["O", 0.6578, 0.1583, 0.651], ["O", 0.1325, 0.9704, 0.6944], ["O", 0.3987, 0.5822, 0.696], ["O", 0.9857, 0.7737, 0.8582], ["O", 0.2322, 0.7457, 0.7317], ["O", 0.115, 0.1155, 0.9793], ["Zr", 0.033, 0.7842, 0.7897], ["O", 0.1415, 0.6354, 0.4849], ["O", 0.2094, 0.1753, 0.8235], ["O", 0.9901, 0.2743, 0.9406], ["O", 0.8704, 0.1118, 0.803], ["O", 0.6896, 0.8865, 0.9398], ["O", 0.6185, 0.6471, 0.6608], ["Al", 0.1954, 0.7247, 0.597], ["O", 0.7296, 0.3756, 0.8023], ["O", 0.1224, 0.7275, 0.6487], ["O", 0.5352, 0.2364, 0.5789], ["O", 0.6392, 0.134, 0.4885], ["Al", 0.1777, 0.0289, 0.7471], ["O", 0.3021, 0.4606, 0.8871], ["O", 0.3246, 0.0561, 0.762], ["Zr", 0.3158, 0.6018, 0.8485], ["O", 0.1806, 0.8403, 0.562], ["O", 0.6241, 0.62, 0.9844], ["O", 0.939, 0.5419, 0.5162], ["Al", 0.6195, 0.2889, 0.6226], ["O", 0.9046, 0.6766, 0.9319], ["Zr", 0.9914, 0.4977, 0.8242], ["Zr", 0.253, 0.5755, 0.7417], ["Al", 0.6744, 0.7902, 0.6809], ["Al", 0.1332, 0.8144, 0.6961], ["O", 0.1436, 0.2022, 0.6638], ["Zr", 0.7999, 0.8025, 0.8994], ["Zr", 0.8655, 0.1434, 0.8997], ["O", 0.4894, 0.8432, 0.7894], ["O", 0.4284, 0.7526, 0.9571], ["Zr", 0.4516, 0.5867, 0.6297], ["O", 0.3471, 0.7244, 0.6081], ["O", 0.3883, 0.3406, 0.8237], ["O", 0.4544, 0.7004, 0.8655], ["O", 0.3318, 0.3086, 0.5028], ["O", 0.5613, 0.438, 0.6236], ["O", 0.8132, 0.8257, 0.6646], ["O", 0.6224, 0.6357, 0.8048], ["Zr", 0.3323, 0.2424, 0.7774], ["O", 0.1083, 0.1721, 0.749], ["O", 0.1249, 0.595, 0.5763], ["Zr", 0.8306, 0.8902, 0.5417], ["O", 0.8542, 0.4763, 0.8693], ["O", 0.7482, 0.9722, 0.5926], ["O", 0.1466, 0.1363, 0.487], ["O", 0.7375, 0.2399, 0.7325], ["O", 0.7611, 0.3454, 0.6388], ["O", 0.9058, 0.5908, 0.6159], ["O", 0.3884, 0.5829, 0.7852], ["O", 0.1026, 0.4503, 0.6534], ["Zr", 0.0807, 0.7001, 0.9081], ["Zr", 0.1469, 0.4174, 0.5936], ["O", 0.2672, 0.2795, 0.5892], ["O", 0.7132, 0.6379, 0.8921], ["Zr", 0.4189, 0.3524, 0.5576], ["O", 0.3183, 0.9703, 0.8541], ["O", 0.5087, 0.1795, 0.7777], ["O", 0.7553, 0.095, 0.9499], ["O", 0.8094, 0.3122, 0.5063], ["O", 0.0076, 0.7477, 0.7219], ["O", 0.918, 0.3128, 0.6971], ["Al", 0.8443, 0.9555, 0.6382], ["Zr", 0.1414, 0.3797, 0.9103], ["O", 0.2417, 0.7366, 0.884], ["Zr", 0.5849, 0.06, 0.9117], ["O", 0.5263, 0.229, 0.943], ["O", 0.1558, 0.0631, 0.6029], ["O", 0.9916, 0.3758, 0.5702], ["Al", 0.0565, 0.0625, 0.6517], ["O", 0.3935, 0.0991, 0.64], ["O", 0.1036, 0.7439, 0.9699], ["O", 0.8324, 0.9748, 0.8753]]}, "definitions": "The barrier for holes is the channel's valence edge less the insulator's, and that for electrons is the insulator's conduction edge less the channel's. By our own rule, the glass's valence edge passes over one filled level for every 20 anions, which in oxides usually puts it 0.2 to 0.7 eV under the highest, and with nitrogen can put it further. Its conduction edge passes over up to as many empty levels that are spread over fewer than ten atoms.", "run_times": ["r²SCAN and HSE06 on the channel's crystal in our DFT code (8 atoms): 44 s on 16 vCPUs (Intel Xeon).", "melt, quench and vibrations of the glass with PET-MAD, 6 runs (112 atoms): 2,454 to 3,212 s each on 4 vCPUs (AMD EPYC).", "r²SCAN relaxation of the glass in our DFT code, 6 runs (112 atoms): 98 to 473 s each on 16 vCPUs (AMD EPYC, Intel Xeon).", "levels of the glass in our DFT code, once with HSE06 and twice with dielectric-dependent PBE0, 6 runs (112 atoms): 279 to 484 s each on 16 vCPUs (AMD EPYC, Intel Xeon).", "melt and quench of the insulator on the channel with PET-MAD, 10 runs (230 atoms): 677 to 2,663 s each on 16 vCPUs (AMD EPYC, Intel Xeon).", "r²SCAN relaxation of the stack in our DFT code, 10 runs (230 atoms): 258 to 443 s each on 16 vCPUs (AMD EPYC, Intel Xeon)."]}